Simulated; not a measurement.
{"title": "Condensation, on hydroxylated monoclinic HfO₂(-111), with 2.3 terminal OH and 2.3 bridging OH per nm²: first GeCl₄ binds at O–H and loses Cl as HCl; then H₂O replaces the grafted group's Cl with OH, releasing HCl (three times); and in this step the grafted group loses OH as H₂O to another O–H", "sort": "condensation", "process": "Steps of this sort occur in a film's cross-linking during atomic layer deposition. These molecules and this surface are one of many combinations that were calculated for comparison, and need not be a working process.", "equation": "O–H* + O–Ge(OH)₃* → (O)₂Ge(OH)₂* + H₂O", "notation": "A star marks what is bound to the surface. The atoms before a grafted atom count the surface's hydrogens that its ligands have taken, and it may be bonded to more.", "surface": "hydroxylated monoclinic HfO₂(-111), with 2.3 terminal OH and 2.3 bridging OH per nm², carrying the product of O–H* + GeCl₄ → O–GeCl₃* + HCl, and then of O–GeCl₃* + H₂O → O–GeCl₂(OH)* + HCl, and then of O–GeCl₂(OH)* + H₂O → O–GeCl(OH)₂* + HCl, and then of O–GeCl(OH)₂* + H₂O → O–Ge(OH)₃* + HCl. Its Ge atom is bonded to two O of the face's own", "molecules": ["GeCl₄, germanium tetrachloride", "H₂O, water"], "series": [{"series": "on several surfaces: first GeCl₄ binds at X–H and loses Cl as HCl; then H₂O replaces the grafted group's Cl with OH, releasing HCl (three times); and in this step the grafted group loses OH as H₂O to another X–H", "what_changes": "the surface", "here": "hydroxylated monoclinic HfO₂(-111), with 2.3 terminal OH and 2.3 bridging OH per nm²"}, {"series": "on hydroxylated monoclinic HfO₂(-111), with 2.3 terminal OH and 2.3 bridging OH per nm²: first MCl₄ binds at O–H and loses Cl as HCl; then H₂O replaces the grafted group's Cl with OH, releasing HCl (three times); and in this step the grafted group loses OH as H₂O to another O–H", "what_changes": "the central atom M", "here": "Ge"}], "method": {"slab": "The slab was cut from the bulk crystal, with 3 trilayers, of which the lowest is held. Water was split on it, at places that were sought with the learned potential PET-MAD and ranked in r²SCAN+rVV10. Its back has the same ending, which is held too. The cell has r²SCAN+rVV10's own lattice constants. A terminal OH can lean over to bridge two Hf at almost no change of energy, so an adsorbate can move it. On the like face of ZrO₂ every OH is bridging. For this record DFT relaxed all but the 45 held atoms of the slab's 132 (Hf₃₆GeH₁₄O₈₁), in a periodic cell of 11.87 by 12.09 Å at 114° (1.31 nm²) that is 27.5 Å high. Any DFT that went into making the slab beforehand, as for its lattice constants, was done in our DFT code, another plane-wave PAW code.", "dft": "Plane-wave PAW DFT in VASP 6.6.1, with a cutoff of 500 eV, the Γ point alone, Gaussian smearing of 0.01 eV and a dipole correction. Each gas is one molecule in a box, at the same cutoff. The PAW datasets are VASP's Ge_d, H_GW, Hf_sv_GW and O_GW_new, whose projectors are applied in real space on slabs. Structures were converged on r²SCAN+rVV10's own forces, to 0.03 eV/Å unless a doubt says otherwise, by our optimiser, in which a learned potential only chooses the next point. Each energy is then a single point from a fresh start, with its total moment held at a whole number. Where a closed shell on a slab had orbitals that polarise easily, or a narrow gap, a start with opposed moments was tried too, and a triplet if that won, if the gap was narrow or, in r²SCAN+rVV10, if one atom had filled and empty levels close together. A molecule with a small gap was tried at other total moments. Other methods began from r²SCAN+rVV10's moments, and on a slab kept an open shell's total. The lowest state is given, and that search can miss a lower one. The values in HSE06-D3(BJ), rev-vdW-DF2 and RPBE are such single points on r²SCAN+rVV10's structures, and not those methods' own minima or saddles. RPBE has no dispersion term, so can put a state that dispersion binds, as it does a large adsorbed molecule, far too high. Short launches in RPBE start each run, seed its spins, and print the charges of r²SCAN+rVV10's orbitals, which they then hold still. Their energies and forces, of which VASP can warn, aren't used.", "search": "Paths were searched with the potential PET-MAD (PET-MAD-S 1.6, learned from r²SCAN without spin), with D3(BJ) added. From 24 choices of reacting atoms it relaxed 207 poses with the bonds half made, tried to climb from 32 of them to saddles, and drove the bonds from 20 other starts, and found 29 paths, repeats included. The choices were of these sorts: at an OH bonded to two Hf, with that group's own hydrogen; at an O atom bonded to three Hf, with the proton of a neighbour, an OH bonded to two Hf; with the proton of an OH bonded to two Hf, the Ge keeping the bonds that it has; with the proton of an OH bonded to one Hf, the Ge keeping the bonds that it has. A second learned potential made 183 further searches for saddles. The path that is given began as the second potential's proposal. 9 of the lowest paths were then tried in DFT. The record gives one that runs downhill from the gas if there is one, and otherwise the lowest, preferring those without side reactions. Each saddle has a negative curvature in DFT, and was followed down on both sides. A lower path, or another reaction altogether, may exist.", "zero_point_terms": "They are harmonic, from the vibrations of 14 atoms at and around the reacting bonds, with all the others held. Each is for r²SCAN+rVV10's own states, and needn't suit a method whose value is between others. DFT's are from central differences of 0.03 Å, which soften the turning of an X–H, so that a free H₂'s or HF's reads up to about 200i cm⁻¹. "}, "known_errors": ["This sort of step hasn't been checked against measurements. Where 17 of our saddles' energies from the gas were set against experiments, mostly for small molecules on silicon and metals, r²SCAN+rVV10 was off by 0.38 eV on average (70% of their mean size), and too low in 16. On the same structures the error was 0.30 eV (55%) in rev-vdW-DF2, 0.28 eV (51%) in RPBE. These checks, and any counts of repeated searches, are from calculations in our DFT code, another code. On our DFT code's structures for 81 cases, VASP's barriers and energies differed from that code's by a mean 0.016 eV in r²SCAN+rVV10 (1.4% of their mean size), by 0.009 eV or less in HSE06-D3(BJ) and RPBE (under 1%), and by 0.031 eV in rev-vdW-DF2 (3%). In the 38 quickest of 64 cases that were repeated whole, r²SCAN+rVV10's values differed by a median 0.013 eV (1%). But three of those searches ended with another path or site, and had values up to fourfold, or 1.5 eV, apart.", "In 97 random steps of this kind, searched with one potential, a second search with twice the tries found a path more than 0.1 eV lower, or one with no barrier, in 16, where barriers averaged 0.9 eV. Three slower ones hadn't ended, and neither search can find a mechanism that wasn't among its routes.", "In our DFT code, a finer k-mesh moved barriers and reaction energies by under 0.01 eV on average (under 1%), and by 0.17 eV at most.", "Energies are electronic ones, extrapolated to no smearing, with no zero-point, thermal or entropy terms and no spin–orbit coupling. They hold for this slab and coverage, and the slab's size wasn't varied for this case."], "doubts": ["Some of these results are doubtful; see the notes after them."], "reacting_bonds": {"site_and_mechanism": "with the proton of an OH bonded to two Hf, the Ge keeping the bonds that it has", "bonds_to_form": ["H129–O128"], "bonds_to_break": ["O116–H129", "Ge125–O128"], "bonds_free_to_break_or_stay": ["Hf100–O128"]}, "outcome": "Two saddles were found on the path. The path's largest rise is from the surface before the step to the products apart.", "values": [{"quantity": "barrier", "definition": "The energy of saddle 2 less that of the surface before the step. It's the path's largest rise from a minimum to a later saddle.", "eV": {"r²SCAN+rVV10": 1.35, "HSE06-D3(BJ)": 1.34, "rev-vdW-DF2": 1.21, "RPBE": 1.34}, "agreement": "The slab's 3 methods with dispersion span 0.14 eV, or 10% of r²SCAN+rVV10's value.", "zero_point_term_to_add_eV": {"r²SCAN+rVV10": -0.08}}, {"quantity": "reverse barrier", "definition": "The energy of saddle 2 less that of the path's end. It's the largest such rise on the way back from the path's end.", "eV": {"r²SCAN+rVV10": 0.31, "HSE06-D3(BJ)": 0.36, "rev-vdW-DF2": 0.28, "RPBE": 0.43}, "agreement": "The slab's 3 methods with dispersion span 0.08 eV, or 26% of r²SCAN+rVV10's value.", "zero_point_term_to_add_eV": {"r²SCAN+rVV10": -0.11}}, {"quantity": "largest rise", "definition": "Each method's own largest rise from one state to a later one, between the reactants and the products, among the states that it calculated. In r²SCAN+rVV10 it's from the surface before the step to the products apart.", "eV": {"r²SCAN+rVV10": 2.3, "HSE06-D3(BJ)": 2.11, "rev-vdW-DF2": 2.02, "RPBE": 1.34}, "agreement": "The slab's 3 methods with dispersion span 0.28 eV, or 12% of r²SCAN+rVV10's value.", "zero_point_term_to_add_eV": {"r²SCAN+rVV10": -0.1}}, {"quantity": "reaction energy", "definition": "The energy of the products apart less that of the surface before the step. It's negative where the step releases energy. The surface after was relaxed from this path's end, and may not be in its lowest form.", "eV": {"r²SCAN+rVV10": 2.3, "HSE06-D3(BJ)": 2.11, "rev-vdW-DF2": 2.02, "RPBE": 1.33}, "agreement": "The slab's 3 methods with dispersion agree on the sign, and span 0.28 eV, or 12% of r²SCAN+rVV10's value. RPBE, without dispersion, has the same sign as r²SCAN+rVV10.", "zero_point_term_to_add_eV": {"r²SCAN+rVV10": -0.1}}, {"quantity": "reaction energy to the lowest product found", "definition": "The same equation's energy, to the lowest product of a separate search over sites and conformers, which a learned potential proposed and DFT relaxed. No path to that product was calculated. This case's series take this value. Its route or site, before it relaxed: with the Ge set on two O of the face's, in a search over the places beside its anchor. In it O109 is bonded to Hf107, Hf97 and Hf100; O115 is bonded to Ge125, Hf92 and Hf108; Ge125 is bonded to O120, O131, O115 and O128.", "eV": {"r²SCAN+rVV10": 1.71, "HSE06-D3(BJ)": 1.59, "rev-vdW-DF2": 1.44, "RPBE": 0.76}, "agreement": "The slab's 3 methods with dispersion agree on the sign, and span 0.27 eV, or 16% of r²SCAN+rVV10's value. RPBE, without dispersion, has the same sign as r²SCAN+rVV10."}, {"quantity": "reaction energy before anything leaves", "definition": "The energy of the path's end less that of the surface before the step.", "eV": {"r²SCAN+rVV10": 1.04, "HSE06-D3(BJ)": 0.98, "rev-vdW-DF2": 0.93, "RPBE": 0.91}, "agreement": "The slab's 3 methods with dispersion agree on the sign, and span 0.11 eV, or 11% of r²SCAN+rVV10's value. RPBE, without dispersion, has the same sign as r²SCAN+rVV10.", "zero_point_term_to_add_eV": {"r²SCAN+rVV10": 0.03}}, {"quantity": "desorption energy of what leaves", "definition": "The energy of the products apart less that of the path's end. It includes the surface's relaxation afterwards, and no barrier to it was searched for.", "eV": {"r²SCAN+rVV10": 1.26, "HSE06-D3(BJ)": 1.13, "rev-vdW-DF2": 1.09, "RPBE": 0.42}, "agreement": "The slab's 3 methods with dispersion agree on the sign, and span 0.17 eV, or 13% of r²SCAN+rVV10's value. RPBE, without dispersion, has the same sign as r²SCAN+rVV10.", "zero_point_term_to_add_eV": {"r²SCAN+rVV10": -0.13}}], "rate_constants": {"about": "log₁₀ of rates in s⁻¹ over one saddle at one site, by harmonic transition-state theory. Each takes its method's energies, and r²SCAN+rVV10's quantum vibrations of the atoms that the zero-point terms cover, with those under 50 cm⁻¹ raised to that. The spread is that of the methods with dispersion. It isn't the whole error, since tunnelling, other paths, anharmonic motion and the other atoms' entropy are left out. None is given where a barrier is too low for the theory, or from a molecule that the method binds by under 3kT. They haven't been checked against measurements, and aren't rates of growth or etching.", "tables": [{"of": "From the surface before the step over saddle 2. The products lie above this saddle, so the whole step can be far slower.", "rates": [{"celsius": 100, "log10_per_second": {"r²SCAN+rVV10": -5.0, "HSE06-D3(BJ)": -4.9, "rev-vdW-DF2": -3.0, "RPBE": -4.8}, "spread_in_decades": 2.0}, {"celsius": 200, "log10_per_second": {"r²SCAN+rVV10": -1.4, "HSE06-D3(BJ)": -1.3, "rev-vdW-DF2": 0.1, "RPBE": -1.3}, "spread_in_decades": 1.5}, {"celsius": 300, "log10_per_second": {"r²SCAN+rVV10": 0.9, "HSE06-D3(BJ)": 0.9, "rev-vdW-DF2": 2.1, "RPBE": 1.0}, "spread_in_decades": 1.2}, {"celsius": 400, "log10_per_second": {"r²SCAN+rVV10": 2.5, "HSE06-D3(BJ)": 2.5, "rev-vdW-DF2": 3.6, "RPBE": 2.6}, "spread_in_decades": 1.1}]}, {"of": "Backwards from the path's end over saddle 2. The molecule can desorb instead, so this doesn't rank gases by how readily they react.", "rates": [{"celsius": 100, "log10_per_second": {"r²SCAN+rVV10": 9.7, "HSE06-D3(BJ)": 9.0, "rev-vdW-DF2": 10.1, "RPBE": 8.1}, "spread_in_decades": 1.1}, {"celsius": 200, "log10_per_second": {"r²SCAN+rVV10": 10.2, "HSE06-D3(BJ)": 9.7, "rev-vdW-DF2": 10.6, "RPBE": 9.0}, "spread_in_decades": 0.9}, {"celsius": 300, "log10_per_second": {"r²SCAN+rVV10": 10.6, "HSE06-D3(BJ)": 10.2, "rev-vdW-DF2": 10.9, "RPBE": 9.6}, "spread_in_decades": 0.7}, {"celsius": 400, "log10_per_second": {"r²SCAN+rVV10": 10.9, "HSE06-D3(BJ)": 10.5, "rev-vdW-DF2": 11.1, "RPBE": 10.0}, "spread_in_decades": 0.6}]}]}, "notes": ["HSE06-D3(BJ)'s exact exchange is on VASP's coarser grid (PRECFOCK = Fast). "], "states": {"about": "All of these are r²SCAN+rVV10's, unless a key names another method. An atom's number is its place in the cell, and a bonded neighbour is any atom within about 1.3 times the sum of the covalent radii, which at a saddle can be a mere contact. Energies count from the surface before the step, with any arriving gas far away. An imaginary wavenumber is from DFT's curvature along a direction that the optimiser's model gave, so its size is roughly a lower limit. Stiff vibrations are the harmonic ones above 1300 cm⁻¹, of the atoms around the reacting bonds alone. A slab's gap and edges are those of the whole thin slab at its k-points, surface states and underside included, so they aren't the material's own. Where a molecule has no bound empty level, its LUMO is a state of its box. The dipole is the whole cell's, and is positive where its positive end is on top. Bader's charges are from VASP's smooth valence density, in basins that critic2 found, and in tests lay up to 0.23 e from those of our DFT code (about 6% of Si's, and 10% of H's). ", "in_order": [{"state": "the surface before the step", "is": "a minimum", "energy_eV": 0.0, "lengths_Å": {"H129–O128": 2.98, "O116–H129": 0.96, "Ge125–O128": 1.83, "Hf100–O128": 2.31}, "stiff_vibrations_per_cm": [3784, 3798, 3804, 3818], "bonded_neighbours_Å": {"Hf100": "O79 2.03, O112 2.07, O94 2.08, O103 2.10, O109 2.24, O88 2.27, O128 2.31", "O116": "H129 0.96, Hf91 2.12, Hf107 2.19", "Ge125": "O120 1.75, O131 1.80, O128 1.83, O126 1.87, O109 1.95", "O128": "H130 0.96, Ge125 1.83, Hf100 2.31", "H129": "O116 0.96"}, "bader_charges_e": {"Hf100": 2.66, "O116": -1.32, "Ge125": 2.48, "O128": -1.29, "H129": 0.65}, "gap_eV": {"r²SCAN+rVV10": 4.84, "HSE06-D3(BJ)": 5.87}, "band_edges_from_the_vacuum_eV": {"r²SCAN+rVV10": {"highest_filled": -6.58, "lowest_empty": -1.74}, "HSE06-D3(BJ)": {"highest_filled": -7.31, "lowest_empty": -1.43}}, "dipole_e_Å": 0.32}, {"state": "the path's start", "is": "a minimum", "energy_eV": 0.0, "lengths_Å": {"H129–O128": 3.05, "O116–H129": 0.96, "Ge125–O128": 1.83, "Hf100–O128": 2.31}}, {"state": "saddle 1", "is": "a saddle", "energy_eV": 0.91, "lengths_Å": {"H129–O128": 3.33, "O116–H129": 0.96, "Ge125–O128": 2.6, "Hf100–O128": 2.08}, "angles_deg": {"O116–H129–O128": 108, "Ge125–O128–H129": 64, "Hf100–O128–H129": 97}, "stiff_vibrations_per_cm": [3405, 3583, 3772, 3825], "bonded_neighbours_Å": {"Hf100": "O112 2.07, O128 2.08, O94 2.08, O103 2.11, O79 2.11, O109 2.25, O88 2.29", "O116": "H129 0.96, Hf91 2.14, Hf107 2.17", "Ge125": "O120 1.73, O131 1.73, O109 1.81, O126 1.85", "O128": "H130 0.97, Hf100 2.08", "H129": "O116 0.96"}, "bader_charges_e": {"Hf100": 2.67, "O116": -1.33, "Ge125": 2.4, "O128": -1.35, "H129": 0.66}, "gap_eV": {"r²SCAN+rVV10": 4.54, "HSE06-D3(BJ)": 5.69}, "dipole_e_Å": 0.08}, {"state": "intermediate 1", "is": "a minimum", "energy_eV": 0.85, "lengths_Å": {"H129–O128": 3.3, "O116–H129": 0.96, "Ge125–O128": 2.95, "Hf100–O128": 2.09}}, {"state": "saddle 2", "is": "a saddle", "energy_eV": 1.35, "lengths_Å": {"H129–O128": 1.25, "O116–H129": 1.24, "Ge125–O128": 2.79, "Hf100–O128": 2.27}, "angles_deg": {"O116–H129–O128": 173, "Ge125–O128–H129": 81, "Hf100–O128–H129": 101}, "imaginary_wavenumber_per_cm": 930, "stiff_vibrations_per_cm": [1348, 1594, 3186, 3341, 3730], "bonded_neighbours_Å": {"Hf100": "O79 2.05, O112 2.07, O103 2.08, O94 2.09, O109 2.24, O128 2.27, O88 2.31", "O116": "H129 1.24, Hf91 2.06, Hf107 2.10", "Ge125": "O120 1.71, O131 1.73, O109 1.82, O126 1.83, Hf97 2.95", "O128": "H130 0.99, H129 1.25, Hf100 2.27", "H129": "O116 1.24, O128 1.25"}, "bader_charges_e": {"Hf100": 2.65, "O116": -1.28, "Ge125": 2.39, "O128": -1.35, "H129": 0.63}, "gap_eV": {"r²SCAN+rVV10": 4.76, "HSE06-D3(BJ)": 5.84}, "dipole_e_Å": 0.03}, {"state": "the path's end", "is": "a minimum", "energy_eV": 1.04, "lengths_Å": {"H129–O128": 0.98, "O116–H129": 2.43, "Ge125–O128": 3.04, "Hf100–O128": 2.42}, "stiff_vibrations_per_cm": [1667, 2631, 3469, 3568, 3720], "bonded_neighbours_Å": {"Hf100": "O79 2.01, O112 2.06, O94 2.07, O103 2.08, O109 2.21, O88 2.28, O128 2.42", "O116": "Hf91 1.98, Hf107 1.99", "Ge125": "O120 1.72, O131 1.73, O109 1.80, O126 1.82, Hf97 2.97", "O128": "H129 0.98, H130 1.03, Hf100 2.42", "H129": "O128 0.98"}, "bader_charges_e": {"Hf100": 2.64, "O116": -1.23, "Ge125": 2.4, "O128": -1.35, "H129": 0.66}, "gap_eV": {"r²SCAN+rVV10": 4.73, "HSE06-D3(BJ)": 5.79}, "dipole_e_Å": 0.08}, {"state": "the surface after the step", "is": "a minimum", "stiff_vibrations_per_cm": [3718, 3757], "bonded_neighbours_Å": {"Hf100": "O79 1.95, O94 2.05, O112 2.06, O103 2.06, O109 2.19, O88 2.27", "O116": "Hf91 1.97, Hf107 1.98", "Ge125": "O120 1.71, O131 1.74, O109 1.78, O126 1.82"}, "bader_charges_e": {"Hf100": 2.6, "O116": -1.21, "Ge125": 2.4}, "gap_eV": {"r²SCAN+rVV10": 4.66, "HSE06-D3(BJ)": 5.67}, "band_edges_from_the_vacuum_eV": {"r²SCAN+rVV10": {"highest_filled": -6.66, "lowest_empty": -2.0}, "HSE06-D3(BJ)": {"highest_filled": -7.37, "lowest_empty": -1.71}}, "dipole_e_Å": 0.21}, {"state": "the leaving gas", "is": "a molecule of H₂O", "lengths_Å": {"H129–O128": 0.96}, "stiff_vibrations_per_cm": [1628, 3778, 3881], "bonded_neighbours_Å": {"O128": "H130 0.96, H129 0.96", "H129": "O128 0.96"}, "bader_charges_e": {"O128": -1.22, "H129": 0.62}, "homo_lumo_gap_eV": {"r²SCAN+rVV10": 7.2, "HSE06-D3(BJ)": 7.95}}]}, "structures": {"about": "Positions in Å of the reacting groups and the atoms that hold them, with the vacuum along +z. The slab is periodic in its plane, so two bonded atoms may be printed a cell apart. The minima and saddles are r²SCAN+rVV10's.", "the path's start": "O79 -1.07 6.63 12.85; O88 -3.15 7.36 14.08; Hf91 2.14 9.03 14.47; O94 -0.03 5.04 14.84; Hf97 -3.64 9.33 14.72; Hf100 -1.09 6.83 14.86; O103 0.92 7.44 14.90; Hf107 -0.57 10.96 15.16; O109 -1.53 8.95 15.39; O112 -2.38 5.35 15.55; O116 1.16 9.99 16.08; O120 -3.70 8.78 16.72; Ge125 -2.03 8.83 17.27; O126 -1.25 10.52 17.22; O128 -0.99 7.32 17.11; H129 1.09 9.55 16.93; H130 -1.00 6.74 17.88; O131 -2.14 8.78 19.06", "saddle 1": "O79 -1.08 6.62 12.85; O88 -3.13 7.39 14.14; Hf91 2.13 9.04 14.47; O94 -0.02 5.01 14.81; Hf97 -3.66 9.34 14.74; Hf100 -1.08 6.79 14.96; O103 0.92 7.44 14.79; Hf107 -0.55 11.00 15.15; O109 -1.48 8.93 15.54; O112 -2.41 5.30 15.51; O116 1.12 9.99 16.09; O120 -3.69 9.01 16.82; Ge125 -2.02 9.07 17.26; O126 -1.36 10.80 17.22; O128 -0.69 6.85 17.00; H129 1.13 9.63 16.98; H130 0.11 6.34 17.23; O131 -1.51 8.50 18.81", "saddle 2": "O79 -1.12 6.55 12.86; O88 -3.15 7.39 14.09; Hf91 2.10 9.07 14.49; O94 0.03 5.06 14.98; Hf97 -3.69 9.37 14.68; Hf100 -1.04 6.85 14.88; O103 0.90 7.43 14.45; Hf107 -0.49 10.94 15.19; O109 -1.67 8.90 15.55; O112 -2.36 5.40 15.57; O116 0.89 9.63 16.07; O120 -3.90 9.26 16.78; Ge125 -2.25 9.17 17.25; O126 -1.41 10.79 17.29; O128 -0.07 7.48 16.84; H129 0.45 8.57 16.52; H130 0.67 6.86 17.03; O131 -1.85 8.19 18.62", "the path's end": "O79 -1.09 6.60 12.85; O88 -3.14 7.39 14.09; Hf91 2.06 9.12 14.57; O94 -0.01 5.02 14.85; Hf97 -3.68 9.34 14.70; Hf100 -1.07 6.79 14.85; O103 0.91 7.42 14.74; Hf107 -0.44 10.95 15.22; O109 -1.56 8.80 15.64; O112 -2.37 5.38 15.58; O116 1.02 9.89 16.07; O120 -3.87 9.18 16.79; Ge125 -2.22 9.16 17.28; O126 -1.47 10.81 17.28; O128 -0.18 6.92 17.09; H129 0.34 7.73 16.95; H130 0.55 6.19 17.12; O131 -1.79 8.29 18.71"}, "notes_on_the_results": {"doubts": ["This path's product lies 0.6 eV above the lowest that was found in r²SCAN+rVV10, so the rise to it is this path's alone, and the step's may be far lower."]}, "run_times": ["search for the lowest product with the learned potential PET-MAD and D3(BJ), 5 runs (131 to 134 atoms): 248 to 566 s each on 16 vCPUs (AMD EPYC, Intel Xeon).", "first guesses at the step's saddles with the learned potential PET-MAD and D3(BJ), 5 runs (131 to 134 atoms): 382 to 690 s each on 16 vCPUs (AMD EPYC, Intel Xeon).", "relaxations with a learned potential, and not DFT, 5 runs (129 to 132 atoms): 10 to 44 s each on one shared H100.", "checks of the proposed structures with the learned potential PET-MAD and D3(BJ), 6 runs (131 to 134 atoms): 34 to 145 s each on 8 vCPUs (AMD EPYC, Intel Xeon).", "r²SCAN+rVV10 relaxation in VASP, with the learned potential PET-MAD choosing the steps, 25 runs (126 to 132 atoms): 508 to 1,060 s each on 32 vCPUs (AMD EPYC, Intel Xeon).", "r²SCAN+rVV10 single point in VASP, after a rough start in RPBE, 30 runs (126 to 132 atoms): 345 to 909 s each on 32 vCPUs (AMD EPYC, Intel Xeon).", "r²SCAN+rVV10 relaxation of a molecule in VASP, with the learned potential PET-MAD choosing the steps, 3 runs (3 to 5 atoms): 84 to 146 s each on 8 vCPUs (AMD EPYC, Intel Xeon).", "r²SCAN+rVV10 single point of a molecule in VASP, after a rough start in RPBE, 3 runs (3 to 5 atoms): 83 to 190 s each on 8 vCPUs (AMD EPYC, Intel Xeon).", "relaxations with the learned potential PET-MAD and D3(BJ), 5 runs (129 to 132 atoms): 61 to 136 s each on 16 vCPUs (AMD EPYC, Intel Xeon).", "search for the step's paths with the learned potential PET-MAD and D3(BJ) (132 atoms): 4,132 s on 16 vCPUs (Intel Xeon).", "searches for saddles and their ends with a learned potential, and not DFT, 3 runs (132 atoms): 20 to 198 s each on one shared H100.", "turning groups about their bonds, with no energies: 3 s on 4 vCPUs (AMD EPYC).", "r²SCAN+rVV10 search for saddles and their ends in VASP, with the learned potential PET-MAD choosing the steps (132 atoms): 69,667 s on 32 vCPUs (AMD EPYC).", "rev-vdW-DF2 single point in VASP, after a rough start in RPBE, 6 runs (129 to 132 atoms): 325 to 812 s each on 16 vCPUs (AMD EPYC, Intel Xeon).", "RPBE single point in VASP, after a rough start in RPBE, 6 runs (129 to 132 atoms): 286 to 477 s each on 16 vCPUs (AMD EPYC, Intel Xeon).", "HSE06-D3(BJ) single point in VASP, after a rough start in RPBE, 6 runs (129 to 132 atoms): 1,541 to 3,258 s each on 32 vCPUs (AMD EPYC, Intel Xeon).", "rev-vdW-DF2 single point of a molecule in VASP, after a rough start in RPBE (3 atoms): 50 s on 8 vCPUs (AMD EPYC).", "RPBE single point of a molecule in VASP, after a rough start in RPBE (3 atoms): 29 s on 8 vCPUs (AMD EPYC).", "HSE06-D3(BJ) single point of a molecule in VASP, after a rough start in RPBE (3 atoms): 41 s on 8 vCPUs (AMD EPYC).", "r²SCAN+rVV10 force constants by finite differences in VASP, 5 runs (129 to 132 atoms): 8,874 to 12,730 s each on 32 vCPUs (AMD EPYC, Intel Xeon).", "r²SCAN+rVV10 force constants by finite differences in VASP (3 atoms): 418 s on 8 vCPUs (AMD EPYC)."]}